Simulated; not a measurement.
{"material": "amorphous Al₇₈La₁₂Sr₁₀ oxide", "nominal_atomic_percent": {"Al": 31.84, "La": 4.9, "O": 59.18, "Sr": 4.08}, "how_its_cells_were_made": "The learned potential PET-MAD-S 1.6 cooled 6 melts of about 100 atoms (starting temperature 3400 to 3800 K) at 74 to 83 K/ps, with its pressure corrected to DFT's, to 45% of their starting temperature, and then to 300 K in a few ps. VASP, in r²SCAN+rVV10 without spin, then relaxed each glass's atoms and volume at 0 K. Springs kept the hot anions from pairing. So fast a quench leaves more disorder than a real glass has, and the composition may really crystallise or unmix.", "cells": 6, "density": {"method": "The volume that VASP's r²SCAN+rVV10 gave after the learned potential's quench.", "known_error": "It was 4% from the measured density (root mean square) in 45 oxide glasses and dense films.", "g_per_cm3": 3.79}, "thermal_conductivity": {"method": "Calculated by the harmonic theory of Allen and Feldman, in r²SCAN+rVV10 without spin, by our plane-wave PAW DFT code. That relaxed each cell's atoms again at its volume, to 0.003 eV/Å, and found its force constants by perturbation theory, at 500 eV and Γ. They were interpolated to 4×4×4 wavevectors, with the long-ranged forces of the Born charges. A mode's diffusivity sums its couplings to the others by the heat flux, and we gave that sum's delta function a Gaussian's standard deviation of 1.3 to 1.4 meV, which is four spacings of the lower half of the modes. The modes have Bose–Einstein statistics, and the structure is frozen at every temperature. Anharmonicity, the long free paths of sound waves, any electrons' heat and a film's interfaces are left out.", "known_error": "It usually reads low, and it failed its check on films. For about 55 bulk oxide glasses at room temperature, it gave a median 0.8 of the measured value, and 0.65 to 1.1 for eight in ten. About a quarter of those were measured as diffusivities, which we multiplied by our own heat capacities. For 19 oxide and nitride films the median was 0.8 too, but that range was 0.5 to 1.6, and it predicted the changes between one laboratory's films no better than assuming none. In–Zn and In–Ga–Zn oxides read 0.45 to 0.75, and no oxide of Hf or Zr could be checked. Other temperatures are nearly unchecked, and the cold values can be much lower still, as Si₃N₄'s was at 100 K.", "numerical_tests": "In tests on three to fourteen oxide cells each, other k-points, a higher cutoff or HSE06 moved the value at 300 K by under 2%. Twice the atoms moved Al₂O₃'s by 2%, and SiO₂'s by −1 ± 8%. VASP's force constants, with our own sum, agreed within 3% in two cells.", "cautions": ["Some of these results are doubtful; see the notes after them."], "at_300_k_w_per_m_k": 1.04, "its_standard_error_over_the_cells": 0.02, "by_cell_at_300_k_w_per_m_k": {"1": 1.01, "2": 0.985, "3": 1.11, "4": 1.03, "5": 1.09, "6": 1.0}, "thermal_diffusivity_at_300_k_mm2_per_s": 0.458, "by_temperature_w_per_m_k": {"100 K": 0.446, "150 K": 0.667, "200 K": 0.831, "250 K": 0.951, "300 K": 1.04, "400 K": 1.15, "500 K": 1.21, "600 K": 1.25}, "notes_on_the_results": {"cautions": ["In cell 1, some interpolated modes away from Γ are imaginary, and are left out."]}}, "minimum_thermal_conductivity": {"method": "Cahill and Pohl's formula, for comparison, with the speeds of sound from Voigt's averages of VASP's r²SCAN+rVV10 elastic constants. For those a learned potential proposed how the ions follow a strain.", "known_error": "For about 75 oxides and nitrides, the value at 300 K was a median 1.0 times the measured one, and 0.7 to 1.6 for eight in ten. Such cells' Young's moduli average about a fifth under the measured ones, so the speeds are probably a tenth low.", "longitudinal_and_transverse_speeds_km_per_s": [6.43, 3.45], "at_300_k_w_per_m_k": 1.2, "at_high_temperature_w_per_m_k": 1.4}, "thermodynamics": {"method": "Our harmonic sums over the same r²SCAN+rVV10 modes of our DFT code, at constant volume.", "known_error": "They weren't checked against measurements. They leave out anharmonicity, expansion, the glass transition and the configurational entropy.", "heat_capacity_j_per_g_k": {"100 K": 0.214, "150 K": 0.34, "200 K": 0.445, "250 K": 0.531, "300 K": 0.597, "400 K": 0.689, "500 K": 0.744, "600 K": 0.779}, "vibrational_entropy_at_300_k_j_per_k_and_mole_of_atoms": 16.3, "zero_point_energy_mev_per_atom": 82.5}, "vibrations": {"method": "Our sums over the same harmonic r²SCAN+rVV10 modes and Allen–Feldman diffusivities of our DFT code, with the cells pooled. A participation ratio is 1 where all atoms share a mode's energy equally.", "known_error": "They weren't checked against measurements. In four cells of various glasses, VASP's wavenumbers agreed within about 5 cm⁻¹ (root mean square). So small a cell describes the lowest band poorly, and overstates a localised mode's participation ratio.", "columns": ["per cent of the modes", "their mean diffusivity in mm²/s", "per cent of the conductivity at 300 K", "their mean participation ratio at Γ", "per cent of the infrared intensity at Γ, by the Born charges of every cell"], "by_wavenumber_per_cm": {"0 to 100": [6.4, 0.655, 13.3, 0.14, 1.2], "100 to 200": [13.8, 0.524, 22.0, 0.36, 4.6], "200 to 300": [14.9, 0.521, 22.0, 0.49, 7.0], "300 to 400": [14.3, 0.505, 18.3, 0.47, 10.6], "400 to 500": [11.3, 0.419, 10.5, 0.43, 11.5], "500 to 600": [9.3, 0.332, 5.8, 0.37, 11.2], "600 to 700": [9.6, 0.258, 3.8, 0.31, 16.1], "700 to 800": [9.3, 0.207, 2.3, 0.23, 20.0], "800 to 900": [7.4, 0.217, 1.5, 0.18, 12.6], "900 to 1000": [3.4, 0.189, 0.5, 0.09, 4.8], "1000 to 1100": [0.3, 0.059, 0.0, 0.03, 0.6]}}, "dielectric_response": {"method": "Perturbation theory in r²SCAN+rVV10 by our DFT code, on a shifted 2×2×2 mesh, with the ions' part from the harmonic modes at Γ. One soft mode can dominate that part in a cell, so these are medians over every cell.", "known_error": "These weren't themselves checked against measurements. In 356 oxide cells both constants were a median 2% above those of a method in VASP, whose static constant erred by about 25% against measured oxides. That one was 1.6 to 1.8 times too high for five of nine films with much La or Zr, and only 0.4 to 0.6 of the four highest measured constants, those of Nb₂O₅, SrTa₂O₆, LaLuO₃ and a bismuth borate.", "electronic_dielectric_constant": 2.98, "static_dielectric_constant": 11.5, "mean_born_charges_e": {"Al": 2.66, "La": 3.87, "O": -1.92, "Sr": 2.48}}, "run_times": ["r²SCAN+rVV10 relaxation, perturbation theory with a field and Allen–Feldman sums in our DFT code, 6 runs (98 to 103 atoms): 339 to 525 s each on 16 vCPUs (AMD EPYC)."]}